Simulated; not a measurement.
{"formula": "Co2RhIrSe8", "space_group": "P2/m", "property": "magnetic ordering temperature, exchange couplings and magnons", "method": {"name": "r²SCAN linear response, with a classical Monte Carlo", "program": "The DFT code and UppASD 6.0.2"}, "notes": ["The spins are turned slightly, with all the electrons free to relax, and the energy is mapped on E = −Σ J e·e over pairs of unit vectors, so a positive J favours parallel spins.", "The Curie–Weiss temperature is much rougher than an ordering temperature, and can have the wrong sign where couplings compete.", "A coupling's neighbours are the number of such pairs that an atom of its first site has, on average.", "The values leave out spin–orbit coupling.", "The remaining notes are on the crystal's structure and ground state.", "Without a U, r²SCAN can turn an insulating sulfide or selenide with moments into a metal, as r²SCAN did GaV₄S₈ in our tests, though most such metals had no gap in HSE06 either.", "r²SCAN can give a metal moments that are too large, or that the real one lacks, and can choose the wrong order."], "caution": "Some of these results are doubtful; see the notes after them.", "values": {"curie_temperature_K": 131, "mean_field_temperature_K": 183, "curie_weiss_temperature_K": 183, "model_keeps_the_order": true, "magnon_bandwidth_meV": 105, "mean_spins_with_what_they_induce_μB": {"Co": 1.82}, "chief_couplings": [{"pair": "Co–Co", "distance_Å": 3.76, "neighbours": 1, "J_meV": 1.9}, {"pair": "Co–Co", "distance_Å": 3.77, "neighbours": 1, "J_meV": 1.8}, {"pair": "Co–Co", "distance_Å": 4.92, "neighbours": 2, "J_meV": 3.7}, {"pair": "Co–Co", "distance_Å": 6.0, "neighbours": 2, "J_meV": 4.1}, {"pair": "Co–Co", "distance_Å": 6.19, "neighbours": 4, "J_meV": 8.1}, {"pair": "Co–Co", "distance_Å": 7.76, "neighbours": 2, "J_meV": 2.2}, {"pair": "Co–Co", "distance_Å": 7.76, "neighbours": 2, "J_meV": -1.4}]}, "structure": {"cell": {"a": 4.917, "b": 7.532, "c": 6.005, "beta": 90.08}, "sites": [["Co", "2i", 0, 0.2506, 0], ["Rh", "1g", 0.5, 0, 0.5], ["Ir", "1h", 0.5, 0.5, 0.5], ["Se", "2m", 0.2945, 0, 0.8814], ["Se", "2n", 0.2938, 0.5, 0.8803], ["Se", "4o", 0.2037, 0.2506, 0.3725]], "relaxed_in": "r²SCAN", "starting_structure": "a calculated one from the Alexandria database"}, "ground_state": {"method": "r²SCAN", "program": "dft", "energy_above_hull_meV_per_atom": 26, "magnetic_order": "ferromagnetic", "kind_of_order_is_decided_in_this_method": false}, "notes_on_the_results": {"notes": ["In this calculation it is a metal. The moment on Rh (0.14 μB) counts as induced, and not as a spin. Induced moments are by Hirshfeld's partitioning.", "All of one atom's couplings add up to: Co +47.3 meV. The model fades them out between 12 and 24 Å, and each sum is of the faded ones, though the chief couplings are given whole.", "In the model this order is stable against every small turn, so no spiral, canting or other order lies lower.", "The magnons are from linear spin-wave theory without anisotropy, and the stiffness D of ħω = Dq² is 174 meV Å², the geometric mean of three principal values that run from 110 to 360. That is an exchange stiffness A of 1.1 pJ/m. But the long waves depend too much on distant couplings for that to be given as a value. The higher magnons would be broadened by the electrons' spin flips.", "The response is on a k-mesh of 400 points, with a smearing of 0.1 eV.", "A metal's distant couplings converge slowly. In our test on 142 metals of up to 16 atoms, by the force theorem, a k-mesh 1.5 times as fine, with the couplings faded out by 36 Å, changed the mean-field temperature by a median 1%. It changed those stiffnesses and magnon speeds that we would give as values by a median 3%, and one in ten by over 14%, and it reversed the order's stability against small turns in 9 of the metals.", "The remaining notes are on the crystal's structure and ground state.", "The magnetic order is undecided, since the lowest states are too close to rank with confidence."]}, "run_times": {"this_property": ["r²SCAN single point (12 atoms, 72 k-points, spin-polarised, light settings): 16 s on 4 vCPUs (AMD EPYC).", "r²SCAN single point with exchange couplings (12 atoms, 400 k-points, spin-polarised): 8.3 min on 16 vCPUs (Intel Xeon).", "UppASD, classical Heisenberg Monte Carlo temperature scan with the model's ground state and spin waves (2 spins and 518 couplings per cell, supercells of some thousands of spins): 4.2 min on 2 vCPUs (AMD EPYC).", "Together these used 2.4 vCPU-hours."]}}